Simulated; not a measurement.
{"material": "amorphous La₀.₈Sc₀.₂O₁.₅ on monolayer MoS₂", "family": "amorphous insulators on monolayer channels", "design": {"channel": "MoS2", "host": "La", "guest": "Sc", "share": 0.2, "nitrogen": 0}, "what": "one cell of amorphous La₀.₈Sc₀.₂O₁.₅", "formula": "La32Sc8O60", "method": "Quenched from the melt with the learned potential PET-MAD, which also gave the vibrations, and relaxed with its cell in r²SCAN (our DFT code). The gap with vibrations is from one snapshot, so its difference from the gap at rest is noisy. A gap is at Γ. It passes over one filled level for every 20 anions, and up to as many empty ones that are spread over fewer than ten atoms. The optical permittivity is from r²SCAN in VASP.", "check_against_measurements": {"summary": "This method failed its check, against 20 barriers for holes by photoemission on MoS₂ and WS₂ of one or more layers. A change of insulator was 1.31 eV off (root mean square), where 0.5 was allowed and predicting no change gives 1.28. The values were 1.0 eV off, and the worst, one each of TiO₂ and ZnO, 2.5 eV. Three changes of channel on silica were 0.95 eV off, against 0.57. Six conduction edges by internal photoemission were from 0.4 eV too low to 1.4 eV too high. These figures are from before hydrogen was tethered to the anions in the melt. The channel's gap, which the barrier for electrons subtracts, is unchecked, as are the density, the permittivity and the bonds.", "properties": {}}, "caveats": ["By our own rule, a cell is partly crystallised if its cations' strongest Bragg peak is over half a perfect crystal's. Glassy ones have 0.15 to 0.4 of it, and some lie between.", "The hybrid's gaps of these glasses can miss those of real films by about 2 eV either way. Silica's is 9.9 eV against a measured 8.9 (Afanas'ev and Stesmans, 2000)."], "quench_ps": 13.8, "partly_crystallised": false, "density_g_cm3": 5.68, "optical_permittivity_zz": 4.143, "gap_ev": {"r2scan": 3.778, "hse06": 4.776, "dielectric_dependent_pbe0": 5.444, "dielectric_dependent_pbe0_with_vibrations": 5.275}, "cations": {"La": {"anions_around": 6.438, "median_bond_angstrom": 2.47}, "Sc": {"anions_around": 5.375, "median_bond_angstrom": 2.093}}, "largest_force_left_ev_angstrom": 0.031, "structure_from_learned_potential": {"lattice_angstrom": [[11.887, 0.0, 0.0], [0.0, 11.887, 0.0], [0.0, 0.0, 11.887]], "sites_fractional": [["La", 0.4702, 0.6101, 0.7526], ["O", 0.3835, 0.2812, 0.5588], ["O", 0.7899, 0.6352, 0.986], ["Sc", 0.6669, 0.7786, 0.6792], ["La", 0.2739, 0.657, 0.133], ["La", 0.1618, 0.1053, 0.7341], ["La", 0.4184, 0.3724, 0.2049], ["La", 0.1281, 0.9242, 0.2374], ["O", 0.3514, 0.0366, 0.7048], ["O", 0.2485, 0.2978, 0.0894], ["O", 0.1264, 0.6145, 0.9991], ["La", 0.8206, 0.9875, 0.1764], ["O", 0.8358, 0.2152, 0.414], ["Sc", 0.5727, 0.9032, 0.4748], ["O", 0.5702, 0.5234, 0.9115], ["La", 0.3154, 0.1392, 0.9931], ["La", 0.5055, 0.1605, 0.6764], ["O", 0.946, 0.8516, 0.057], ["La", 0.0351, 0.0145, 0.9732], ["Sc", 0.2025, 0.6244, 0.6386], ["O", 0.8245, 0.0517, 0.9438], ["O", 0.9228, 0.2193, 0.6446], ["Sc", 0.8016, 0.3084, 0.5564], ["O", 0.1695, 0.2858, 0.6322], ["Sc", 0.4558, 0.3913, 0.9208], ["La", 0.958, 0.6234, 0.1018], ["O", 0.3599, 0.4875, 0.0237], ["O", 0.4303, 0.8603, 0.4061], ["La", 0.8153, 0.0683, 0.7394], ["La", 0.0217, 0.3984, 0.7025], ["La", 0.3071, 0.8842, 0.5771], ["O", 0.0882, 0.7398, 0.717], ["Sc", 0.8329, 0.8821, 0.445], ["O", 0.3896, 0.7423, 0.9531], ["La", 0.0678, 0.659, 0.3924], ["La", 0.1954, 0.7669, 0.876], ["O", 0.9937, 0.9872, 0.7786], ["La", 0.2112, 0.3973, 0.4526], ["O", 0.2418, 0.5546, 0.3121], ["O", 0.52, 0.8518, 0.6353], ["La", 0.4745, 0.9051, 0.183], ["O", 0.0877, 0.7214, 0.2122], ["O", 0.9045, 0.5711, 0.3136], ["O", 0.0884, 0.5278, 0.5501], ["O", 0.8415, 0.455, 0.6494], ["La", 0.3647, 0.1335, 0.3998], ["La", 0.5705, 0.6738, 0.0345], ["O", 0.219, 0.963, 0.8859], ["O", 0.7398, 0.4288, 0.4417], ["O", 0.4868, 0.2699, 0.03], ["O", 0.348, 0.5275, 0.5809], ["O", 0.8141, 0.8435, 0.733], ["La", 0.1696, 0.4178, 0.9571], ["O", 0.1856, 0.0589, 0.1096], ["O", 0.3189, 0.7433, 0.7215], ["La", 0.6316, 0.1369, 0.9928], ["La", 0.9024, 0.2658, 0.9931], ["O", 0.4679, 0.6898, 0.1976], ["O", 0.9487, 0.4282, 0.8814], ["O", 0.2266, 0.7262, 0.4965], ["O", 0.5145, 0.2793, 0.3576], ["O", 0.6551, 0.2514, 0.5905], ["O", 0.6499, 0.6076, 0.6631], ["O", 0.4821, 0.4994, 0.3521], ["O", 0.725, 0.1611, 0.166], ["O", 0.2849, 0.289, 0.3137], ["La", 0.798, 0.5975, 0.5154], ["O", 0.6952, 0.9512, 0.3522], ["La", 0.002, 0.1152, 0.4689], ["La", 0.7897, 0.8302, 0.9309], ["O", 0.0438, 0.3172, 0.3802], ["La", 0.6518, 0.1514, 0.3543], ["O", 0.1228, 0.9721, 0.5898], ["La", 0.1208, 0.2253, 0.2096], ["O", 0.5292, 0.0637, 0.5057], ["O", 0.7293, 0.2998, 0.905], ["O", 0.6051, 0.7654, 0.8427], ["La", 0.8787, 0.3786, 0.296], ["O", 0.8765, 0.9874, 0.5632], ["O", 0.2913, 0.8415, 0.1912], ["La", 0.4571, 0.9049, 0.8405], ["O", 0.4762, 0.4078, 0.7436], ["O", 0.9354, 0.7593, 0.5101], ["O", 0.1676, 0.0788, 0.3572], ["O", 0.0765, 0.2055, 0.9023], ["Sc", 0.3134, 0.3734, 0.6968], ["O", 0.4716, 0.0773, 0.2561], ["O", 0.6132, 0.0506, 0.8012], ["La", 0.3931, 0.6582, 0.3896], ["O", 0.9412, 0.951, 0.3325], ["O", 0.2064, 0.4973, 0.7668], ["La", 0.7544, 0.4842, 0.8387], ["O", 0.4666, 0.0136, 0.003], ["O", 0.9854, 0.3924, 0.1263], ["O", 0.6999, 0.7811, 0.5054], ["Sc", 0.9898, 0.8645, 0.6536], ["O", 0.9646, 0.1195, 0.1347], ["O", 0.6636, 0.8645, 0.0798], ["La", 0.5342, 0.4058, 0.5061], ["O", 0.3167, 0.2921, 0.8497]]}, "structure_after_r2scan": {"lattice_angstrom": [[11.993, -0.195, -0.046], [-0.195, 11.649, -0.242], [-0.046, -0.242, 12.072]], "sites_fractional": [["La", 0.4674, 0.6059, 0.752], ["O", 0.376, 0.2748, 0.5575], ["O", 0.7897, 0.6351, 0.9779], ["Sc", 0.6648, 0.7738, 0.67], ["La", 0.2701, 0.6508, 0.1364], ["La", 0.1647, 0.1077, 0.7408], ["La", 0.4205, 0.3778, 0.2136], ["La", 0.1173, 0.9175, 0.2306], ["O", 0.354, 0.0354, 0.7122], ["O", 0.2509, 0.303, 0.0905], ["O", 0.1313, 0.6154, 0.9925], ["La", 0.8194, 0.9946, 0.1809], ["O", 0.8387, 0.205, 0.4209], ["Sc", 0.5736, 0.9056, 0.4728], ["O", 0.571, 0.5207, 0.9075], ["La", 0.3171, 0.1335, 0.0], ["La", 0.506, 0.1667, 0.6804], ["O", 0.9469, 0.8619, 0.0604], ["La", 0.03, 0.0207, 0.9724], ["Sc", 0.2062, 0.6271, 0.639], ["O", 0.823, 0.0548, 0.9413], ["O", 0.9188, 0.2255, 0.6529], ["Sc", 0.8023, 0.3069, 0.5594], ["O", 0.1628, 0.2841, 0.6335], ["Sc", 0.4563, 0.3883, 0.9209], ["La", 0.9604, 0.6084, 0.0812], ["O", 0.3651, 0.4924, 0.0156], ["O", 0.4291, 0.863, 0.4032], ["La", 0.8154, 0.0695, 0.7395], ["La", 0.0208, 0.406, 0.7057], ["La", 0.3103, 0.8884, 0.5768], ["O", 0.0928, 0.7419, 0.7179], ["Sc", 0.8334, 0.8815, 0.4428], ["O", 0.3963, 0.7472, 0.9532], ["La", 0.0679, 0.6487, 0.3926], ["La", 0.2027, 0.7694, 0.8774], ["O", 0.9936, 0.9916, 0.7774], ["La", 0.2135, 0.3923, 0.4567], ["O", 0.2517, 0.5458, 0.3096], ["O", 0.5247, 0.8547, 0.63], ["La", 0.4701, 0.9025, 0.1751], ["O", 0.0821, 0.7069, 0.2134], ["O", 0.8987, 0.556, 0.3401], ["O", 0.0926, 0.5237, 0.5534], ["O", 0.8445, 0.4623, 0.6479], ["La", 0.3638, 0.1295, 0.3965], ["La", 0.5619, 0.6728, 0.0308], ["O", 0.2134, 0.9714, 0.8902], ["O", 0.7356, 0.4122, 0.4419], ["O", 0.4895, 0.2748, 0.0329], ["O", 0.349, 0.5234, 0.5838], ["O", 0.8129, 0.8378, 0.7305], ["La", 0.1793, 0.4117, 0.9513], ["O", 0.1779, 0.0601, 0.1102], ["O", 0.3247, 0.7489, 0.7225], ["La", 0.6331, 0.1412, 0.9983], ["La", 0.9021, 0.2759, 0.9919], ["O", 0.4612, 0.6841, 0.196], ["O", 0.9444, 0.4428, 0.8868], ["O", 0.2295, 0.7211, 0.4989], ["O", 0.5096, 0.2804, 0.3609], ["O", 0.6574, 0.2546, 0.6008], ["O", 0.6321, 0.5993, 0.6456], ["O", 0.4974, 0.5055, 0.3609], ["O", 0.7265, 0.1735, 0.1748], ["O", 0.2879, 0.2868, 0.3134], ["La", 0.7979, 0.5948, 0.5079], ["O", 0.6953, 0.9544, 0.3546], ["La", 0.0079, 0.1159, 0.474], ["La", 0.7881, 0.8298, 0.9275], ["O", 0.0446, 0.3121, 0.3793], ["La", 0.6483, 0.156, 0.3579], ["O", 0.1262, 0.9723, 0.5923], ["La", 0.1224, 0.2278, 0.2099], ["O", 0.5257, 0.0664, 0.5064], ["O", 0.7296, 0.303, 0.9077], ["O", 0.6061, 0.7611, 0.8324], ["La", 0.8743, 0.3627, 0.299], ["O", 0.8804, 0.9855, 0.5655], ["O", 0.2842, 0.8433, 0.1793], ["La", 0.4669, 0.9064, 0.8344], ["O", 0.4744, 0.3965, 0.7428], ["O", 0.9386, 0.7594, 0.5045], ["O", 0.1643, 0.075, 0.3561], ["O", 0.0736, 0.219, 0.9044], ["Sc", 0.3109, 0.3683, 0.6957], ["O", 0.4726, 0.076, 0.253], ["O", 0.6123, 0.0575, 0.8031], ["La", 0.3978, 0.6578, 0.3918], ["O", 0.9388, 0.9519, 0.3312], ["O", 0.2159, 0.4993, 0.7676], ["La", 0.7516, 0.4834, 0.8346], ["O", 0.4687, 0.0153, 0.0019], ["O", 0.9775, 0.4066, 0.1296], ["O", 0.7, 0.7809, 0.5009], ["Sc", 0.9928, 0.8642, 0.6517], ["O", 0.9591, 0.1321, 0.1335], ["O", 0.6631, 0.8671, 0.0745], ["La", 0.536, 0.4085, 0.514], ["O", 0.3137, 0.2831, 0.8468]]}, "run_times": ["r²SCAN and HSE06 on the channel in our DFT code, 2 runs (3 to 12 atoms): 8 to 30 s each on 16 vCPUs (AMD EPYC, Intel Xeon).", "melt, quench and vibrations of the glass with PET-MAD, 6 runs (100 atoms): 1,864 to 2,225 s each on 4 vCPUs (AMD EPYC).", "r²SCAN relaxation of the glass in our DFT code, 6 runs (100 atoms): 293 to 573 s each on 16 vCPUs (AMD EPYC, Intel Xeon).", "levels of the glass in our DFT code, once with HSE06 and twice with dielectric-dependent PBE0, 6 runs (100 atoms): 297 to 589 s each on 16 vCPUs (AMD EPYC, Intel Xeon).", "melt and quench of the film with PET-MAD, 16 runs (112 atoms): 805 to 1,923 s each on 4 vCPUs (AMD EPYC, Intel Xeon).", "relaxation of the sheet on the film with PET-MAD and D3, 16 runs (148 atoms): 328 to 541 s each on 4 vCPUs (AMD EPYC).", "r²SCAN+rVV10 relaxation of the stack in our DFT code, 15 runs (148 atoms): 87 to 281 s each on 16 vCPUs (AMD EPYC, Intel Xeon).", "r²SCAN+rVV10 relaxation of the stack in our DFT code, with no result as it stopped with an error, 2 runs: 368 to 501 s each on 16 vCPUs (AMD EPYC, Intel Xeon)."]}